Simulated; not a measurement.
{"fragment": "CHCC", "formula": "C3H", "face": "IrAl(110)", "about": "Part of a network of reactions for the thermal atomic layer deposition of IrAl on itself. The slab was cut from the crystal at rev-vdW-DF2's lattice (a = 3.006 Å), and is 6.5 Å thick, with its lowest 50% of atoms held and Al and Ir outermost. In rev-vdW-DF2 it had the lowest surface energy, by only 1 to 3%, of 8 endings of 5 low-index faces that aren't polar, each in its smallest cell, at chemical potentials midway between those of the film's equilibria with its two neighbouring solids. In rev-vdW-DF2's tests of this slab with Cl, CO and an adatom, a finer k-mesh than the energies' moved an energy of adsorption by up to 0.04 eV (2.2%), a wider cell (where the site was the same) by 0.02 eV (1.0%), and more held layers by 0.08 eV (4.1%), where the percentages are of those energies' mean size.", "method": "Plane-wave PAW DFT. rev-vdW-DF2 made the structures and vibrations, from starts that learned potentials proposed, and r²SCAN+rVV10, optB88-vdW and RPBE are single points on those structures. optB88-vdW is close kin to rev-vdW-DF2, so their agreement shows little, and RPBE has no dispersion, so it binds large fragments too weakly. A star marks what is adsorbed. Each fragment is alone in its cell on a clean face, where a film that grows is crowded and rough. Energies are electronic, with no zero-point energy unless they say so. The slab is Al32Ir32, with its lowest 32 atoms held, in a cell of 1.02 nm² by 22.5 Å, with a dipole correction. Its k-mesh is 2×2 shifted for structures and 3×3 for energies, which are extrapolated from a Gaussian smearing of 0.2 eV. Each energy had a search for lower electronic states. rev-vdW-DF2's also tested for a magnet, and the other methods have spin only where it found one. Free molecules and solids were relaxed in rev-vdW-DF2 too, in cells and meshes of their own, and each method has one cutoff for them and the slab. Atoms count as bonded within 1.22 times the sum of their covalent radii plus 0.1 Å, and hollows of different stacking aren't told apart. Wavenumbers are with the slab held still, so by the reduced mass the stretch of a bond to one of its atoms is too low, by up to about half where that atom is much the lighter.", "search": "The learned potential PET-MAD relaxed 112 starts, which were made by docking it at random sites. It then tried 64 changes to the lowest. Another learned potential relaxed 144 more starts. DFT relaxed 5 of the proposed structures.", "known_errors": ["Against 9 binding energies of H, O and small molecules on Ru, Rh and Ir, derived from measurements, the mean absolute error was 0.33 eV (29% of the mean size) in rev-vdW-DF2, 0.49 (43%) in r²SCAN+rVV10, 0.33 (29%) in optB88-vdW and 0.29 (25%) in RPBE. In rev-vdW-DF2, all of them were too strong. RPBE's error is mostly that of NH₃ and two alkanes, which it binds too weakly or not at all. In rev-vdW-DF2, 7 differences between them of over 0.2 eV (0.61 on average) were 25% off, and 100% had the right sign. So rev-vdW-DF2 missed our pass mark (0.2 eV and 25%, with differences under 50% off and 85% right in sign). Trends between faces are barely tested. No measured case had a halogen, a precursor or a large ligand, or was on Mo or a compound.", "A random 75 early fragments were searched again, about three times as hard and from another seed. In rev-vdW-DF2 that found a state over 0.1 eV lower (3% of a mean formation energy) in 6 of them, by at most 0.8 eV. The larger ones among them had had about 50 to 65 starts on PET-MAD, where later ones have 112."], "first_starts_that_became_something_else_on_PET-MAD": {"CCHC*": 1}, "formation_energy_eV": {"reaction": "3 CH4(g) → CHCC* + 5.5 H2(g)", "rev-vdW-DF2": 5.2, "r²SCAN+rVV10": 5.63, "optB88-vdW": 5.25, "RPBE": 6.17, "range": "0.97 eV, 17% of their mean size (0.43 eV without RPBE)", "signs": "agree"}, "in_rev-vdW-DF2": {"bonded": "C to 1 Al and 2 Ir; C to 1 Al; C to 1 Al and 1 Ir", "bonds_to_the_slab_Å": {"C1–Al(s)": [2.08], "C1–Ir(s)": [2.11, 2.13], "C2–Al(s)": [2.16], "C3–Ir(s)": [2.18], "C3–Al(s)": [2.23]}, "own_bonds_Å": {"C1–C2": 1.32, "C2–C3": 1.38, "C3–H4": 1.09}, "bader_charge_e": -1.36, "bader_charges_e": {"C1": -0.52, "C2": -0.47, "C3": -0.45, "H4": 0.08}, "work_function_eV": {"clean": 5.22, "with_it": 5.06}, "d_band_centre_of_the_bonded_atoms_when_clean_eV": -1.69, "largest_move_of_a_slab_atom_Å": 0.36, "wavenumbers_cm-1": "147 224 368 375 474 482 547 648 1033 1077 1630 3056", "poses_and_their_eV_above_it_on_the_structures_mesh": [["C to 1 Al and 2 Ir; C to 1 Al; C to 1 Al and 1 Ir", 0.0], ["C to 1 Al and 2 Ir; C to 1 Al and 1 Ir (×2)", 0.06], ["C to 2 Al and 1 Ir; C to 2 Al; C to 1 Ir", 0.06], ["C to 2 Al and 1 Ir; C to 1 Al and 1 Ir; C to 2 Ir", 0.08], ["C to 2 Al and 1 Ir; C to 1 Al and 1 Ir (×2)", 0.13]], "structure_Å": "C1 0.00 0.00 1.11; C2 -1.22 0.06 1.60; C3 -2.60 0.08 1.55; H4 -3.19 -0.05 2.46; Al(s) -1.06 1.15 -0.25; Ir(s) 1.58 0.74 -0.11; Ir(s) 0.08 -1.63 -0.22; Al(s) -2.65 -1.57 0.04; Ir(s) -3.62 0.93 -0.17"}, "run_times": ["a search for a fragment's poses with the learned potential PET-MAD (68 atoms): 236 s on 16 vCPUs (Intel Xeon).", "relaxations with a learned potential, and not DFT (68 atoms): 13 s on one shared H100.", "rev-vdW-DF2 relaxation of a slab, 6 runs (64 to 68 atoms): 18 to 136 s each on 16 vCPUs (AMD EPYC, Intel Xeon).", "rev-vdW-DF2 single point on a slab, with a search for lower electronic states, 4 runs (64 to 68 atoms): 18 to 392 s each on 16 vCPUs (AMD EPYC, Intel Xeon).", "r²SCAN+rVV10 single point on a slab, with a search for lower electronic states, 2 runs (64 to 68 atoms): 67 to 156 s each on 16 vCPUs (AMD EPYC, Intel Xeon).", "optB88-vdW single point on a slab, with a search for lower electronic states, 2 runs (64 to 68 atoms): 24 to 130 s each on 16 vCPUs (AMD EPYC, Intel Xeon).", "RPBE single point on a slab, with a search for lower electronic states, 2 runs (64 to 68 atoms): 18 to 66 s each on 16 vCPUs (AMD EPYC, Intel Xeon).", "rev-vdW-DF2 force constants of an adsorbate by finite differences in the DFT code (68 atoms): 350 s on 16 vCPUs (AMD EPYC)."]}